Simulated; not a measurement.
{"formula": "Ag3Sn2Si3P6", "space_group": "I-43m", "property": "core-level shift in X-ray photoemission", "of": {"line": "P 2p", "reference": "CoP, in space group 62"}, "method": {"name": "r²SCAN without spin–orbit coupling, with a core electron taken out of one atom in a supercell of 28 atoms, and the valence electrons relaxed (ΔSCF). Our own script subtracts the reference crystal's result", "program": "VASP 6.6.1, with our DFT code and pydefect 0.10.1 for a charged supercell's images", "known_error": "In our tests on 31 lines of mostly covalent crystals with a gap and no oxygen or halogen, it missed the measured shifts by 0.3 eV on average, usually too high, and by about 0.9 in diamond, AlN and ZnS, while in ionic oxides most shifts were about 1 eV too high."}, "notes": ["The hole leaves the supercell charged. The screening part includes a correction of +0.12 eV for its periodic images, with the electrons' permittivity of 20.5 that our DFT code gives in r²SCAN.", "Counted from the valence band's top, as the known error's measurements of such crystals are too, a shift tells as much of that top as of the atom's charge. Counted from the Fermi level, as most spectra are, the line would lie higher by up to that top's real distance from the conduction band. The top is r²SCAN's, whose error differs between kinds of state, so a small shift between two crystals with unlike tops may be the functional's.", "A positive shift is a higher binding energy than the reference's. The initial-state part is from the level's depth in the ground state, and the screening part is positive where the hole is screened less well than in the reference. Satellites, vibrations and surfaces are left out.", "The level's depth is from the crystal's own cell, and the screening part from two runs of the supercell with the same settings, with the hole and without. There the hole's atom is a species of its own, and the others may have softer PAW files.", "The reference was calculated at its measured structure."], "caution": "The crystal's structure or ground state is in some doubt; see the notes after the results.", "values": {"binding_energy_from_the_valence_band_top_eV": 129.09, "binding_energy_shift_eV": -0.41, "initial_state_part_eV": -0.69, "screening_part_eV": 0.28, "counted_from": "the valence band's top", "reference_counted_from": "the Fermi level"}, "structure": {"cell": {"a": 10.407}, "sites": [["Ag", "12e", 0.1966, 0, 0], ["Sn", "8c", 0.2053, 0.2053, 0.2053], ["Si", "12d", 0.25, 0.5, 0], ["P", "24g", 0.1257, 0.1257, 0.6266]], "relaxed_in": "r²SCAN", "starting_structure": "a measured one from the Crystallography Open Database"}, "ground_state": {"method": "r²SCAN", "program": "our DFT code", "energy_above_hull_meV_per_atom": 0, "magnetic_order": "none"}, "notes_on_the_results": {"notes": ["The remaining notes are on the crystal's structure and ground state.", "In r²SCAN, a gap as narrow as this crystal's is often half the real one, or less."]}, "run_times": {"this_property": ["Our DFT code, r²SCAN DFPT permittivity and Born charges with their ground state (28 atoms, 4×4×4 k-mesh, 4×4×4 k-mesh for the density and further k-points of its own for the field's response): 2.8 min on 16 vCPUs (AMD EPYC).", "pydefect, image-charge correction: 1 s on 4 vCPUs (Intel Xeon).", "Its runs, timed or not, include those on its reference."]}}